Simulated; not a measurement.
{"formula": "PbZrO3", "space_group": "Pbam", "property": "a dopant's or impurity's charge states, levels and formation energy", "of": {"defect": "Er on Zr's site"}, "series": ["Guests on Zr's site in PbZrO3 (Pbam)", "Er on Zr's site in different crystals"], "results": {"r²SCAN": {"method": {"name": "r²SCAN supercell at one k-point, searched from several starting structures in PBEsol, corrected for its size, and set against HSE06's band edges, with the energies of the states that are stable or nearly so from a larger supercell of 160 atoms, with the 4f electrons of Er held in the core, as many as Er³⁺ has", "program": "VASP 6.6.1 for the supercells and the alignment of the band edges, and our DFT code for the host's permittivities, gap in HSE06 and competing phases, with our own scripts for the search, the relaxations and the size correction", "known_error": "As it's run here, 23 levels of single acceptors were 0.20 eV from measured ones on average, or 48% of their mean depth, and mostly too deep. It gave no value for 1 more, which may be the harder ones. The tests of the method as it's run here weren't blind: the calculation, and our rules for which values count, were refined after results on those cases had been seen, though nothing was fitted to them. With earlier builds and no larger supercell, a blind test missed our pass mark on 15 acceptors, whose depths were 0.20 eV from measured ones on average (75% of the mean depth), and mostly too large. Any level at which the 4f shell of Er gains or loses an electron is missing, and so is any charge that needs one. Localised holes have come out as much as 0.8 eV too deep, which for Zn in Ga₂O₃ was 108% of the measured depth. Formation energies were checked only for 8 interstitial 3d metals in Si, and were 0.43 eV (16%) from measured ones on average, and mostly too low.", "formation_energies": "They are VASP's, all raised by 0.35 eV, which is our DFT code's difference from it on single points at a charge of −1, each with its own elements. That is because VASP's PAW files here are lighter. The codes' difference can change with the guest's valence and bonds, so at another charge most of that shift may not apply."}, "values": {"host_band_gap_in_HSE06_eV": 3.85, "stable_charges": null, "transition_levels": [{"charges": "0/-1", "above_valence_band_eV": null, "below_conduction_band_eV": null}], "formation_energy_with_fermi_level_at_valence_band_top_eV": {"0": null, "-1": 1.95}, "formation_energy_with_fermi_level_in_mid_gap_eV": 0.02, "growth_for_these_energies": {"favours_the_defect": "most", "chemical_potentials_from_elements_at_0_K_eV": {"Er": -8.09, "Zr": -9.04}, "in_equilibrium_with": ["the phases into which the crystal would decompose, in its place", "O₂ gas at 1000 K and 1 bar", "solid ZrO₂ from the Materials Project", "solid Er₄Zr₃O₁₂ from the Materials Project"]}, "unpaired_electrons_outside_4f_shells": {"0": 1, "-1": 0}}, "bader_charges": {"method": "Bader's partition of r²SCAN's density in our DFT code, on VASP's structures and spins, in units of e. They are usually much smaller than formal charges.", "by_the_cell's_charge": {"+1": {"guest": 2.2, "atom_that_it_replaces": 2.67, "nearest_neighbours": [{"element": "O", "count": 6, "mean_charge": -1.32, "in_the_perfect_crystal": -1.35}]}, "−1": {"guest": 2.18, "atom_that_it_replaces": 2.67, "nearest_neighbours": [{"element": "O", "count": 6, "mean_charge": -1.35, "in_the_perfect_crystal": -1.35}]}}}, "second_code": {"method": "Our DFT code repeated the stable states in r²SCAN as single points on VASP's structures and spins, with its own PAW files and its own energies of the elements. It then searched each for a lower electronic state, with the spin free and the atoms held. The structures, the band edges, any change in a larger supercell and any hydrogen-like estimate are taken from the first calculation, so those aren't checked.", "formation_energy_from_the_elements_in_mid_gap": {"VASP_eV": 0.63, "dft_eV": 0.98, "difference_as_percent": 55.8}, "search_by_charge": {"+1": "It found no state more than 0.05 eV lower.", "−1": "It found no state more than 0.05 eV lower."}}}, "HSE06": {"method": {"name": "HSE06 supercell at one k-point, with the atoms relaxed from where r²SCAN left them after a search in PBEsol, and corrected for its size, with r²SCAN's changes of energy in a larger supercell of 160 atoms, with the 4f electrons of Er held in the core, as many as Er³⁺ has", "program": "Our DFT code, after the semilocal runs in VASP 6.6.1, with our own scripts for the search, the relaxations and the size correction", "known_error": "As it's run here, 22 levels of single acceptors were 0.12 eV from measured ones on average, or 29% of their mean depth. It gave no value for 2 more, which may be the harder ones. The tests of the method as it's run here weren't blind: the calculation, and our rules for which values count, were refined after results on those cases had been seen, though nothing was fitted to them. Any level at which the 4f shell of Er gains or loses an electron is missing, and so is any charge that needs one. It usually binds a localised hole less deeply than the study in r²SCAN does."}, "values": {"host_band_gap_eV": 3.93, "stable_charges": null, "transition_levels": [{"charges": "+3/-1", "above_valence_band_eV": null, "below_conduction_band_eV": null}]}}, "DD-RSH-CAM": {"method": {"name": "DD-RSH-CAM supercell at one k-point, with the atoms relaxed from where r²SCAN left them after a search in PBEsol, and corrected for its size, with r²SCAN's changes of energy in a larger supercell of 160 atoms, with the 4f electrons of Er held in the core, as many as Er³⁺ has", "program": "Our DFT code, after the semilocal runs in VASP 6.6.1, with our own scripts for the search, the relaxations and the size correction", "known_error": "As it's run here, 20 levels of single acceptors were 0.53 eV from measured ones on average, or 122% of their mean depth, and mostly too deep. We count that as a miss. It gave no value for 4 more, which may be the harder ones. The tests of the method as it's run here weren't blind: the calculation, and our rules for which values count, were refined after results on those cases had been seen, though nothing was fitted to them. Any level at which the 4f shell of Er gains or loses an electron is missing, and so is any charge that needs one. Localised holes have come out over 1 eV too deep, which for Li in MgO is over 150% of the measured depth."}, "values": {"host_band_gap_eV": 4.42, "stable_charges": null, "transition_levels": [{"charges": "+2/+1", "above_valence_band_eV": null, "below_conduction_band_eV": null}, {"charges": "+1/-1", "above_valence_band_eV": null, "below_conduction_band_eV": null}]}}}, "agreement": "No functional gave this defect settled charges or levels, so there are none to compare.", "formation_energy_from_the_elements_in_mid_gap": {"about": "The guest comes from its element at 0 K, and any atom that it replaces returns to its own, so no compound limits their chemical potentials. The Fermi level is in the middle of HSE06's gap, and each method has its own lowest charge there. The elements have r²SCAN's structures and magnetic orders in each method, but for weak moments and moves worth under 0.05 eV, and any change that r²SCAN found in a larger supercell is added in each. Unless it's noted otherwise, the r²SCAN and rev-vdW-DF2 values are VASP's, shifted by our DFT code's difference from it on single points in r²SCAN. The HSE06 value comes from the same code and supercells as its levels, with no dispersion forces. The rev-vdW-DF2 value comes from single points in VASP on r²SCAN's structures and spins, at each charge within 0.5 eV of the lowest in r²SCAN. HSE06's and rev-vdW-DF2's formation energies haven't been checked against measurements. HSE06's value rests on elemental Zr, and a hybrid is poorly suited to a metal with partly filled d bands. The shift of VASP's values is 0.35 eV upwards. The 4f electrons of Er are held in the core, in the metal too, which may move all these values alike by some tenths of an eV.", "r²SCAN": {"program": "VASP, shifted towards our DFT code", "charge": -1, "energy_eV": 0.98}, "HSE06": {"program": "our DFT code", "charge": -1, "energy_eV": 1.04, "by_charge_with_fermi_level_at_valence_band_top_eV": {"−1": 3.0}}, "rev-vdW-DF2": {"program": "VASP, shifted towards our DFT code", "charge": -1, "energy_eV": 0.91}, "agreement": {"on_the_sign": "they agree", "spread_eV": 0.13, "spread_as_percent_of_the_mean_size": 13}}, "explaining_quantities": {"about": "These are for the first supercell, and the charges that came out stable, except those whose energy is only an estimate. Each functional relaxes from the last one's structure, and stops once it's predicted to gain under 8 meV more (16 in r²SCAN, after its first step), so distances may be a few hundredths of an Å off its own minimum, or still the last one's. One k-point can split bonds that should be equal, by as much as 6% for a soft centre in a narrow gap, and so a splitting of that size doesn't show a real distortion. A guest's move off its site may be false too. Orbitals are Kohn–Sham ones at the supercell's one k-point, which misses the band edges, and count from that functional's own valence-band top with no correction for the cell's charge, so they aren't transition levels. The nearest atoms needn't all be bonded.", "host_band_edges_on_r²SCAN's_structure_with_the_mean_potentials_aligned": {"r²SCAN": {"valence_band_top_eV": 0.0, "conduction_band_bottom_eV": 3.27}, "HSE06": {"valence_band_top_eV": -0.44, "conduction_band_bottom_eV": 3.41}}, "host_static_permittivity_in_r²SCAN_principal_values": [45.6, 101.4, 156.6], "r²SCAN": {"moments_and_shares": "within VASP's atomic spheres", "nearest_atoms_of_the_replaced_atom_Å": {"O": [2.05, 2.06, 2.1, 2.11, 2.16, 2.21]}, "by_charge": {"+1": {"is_settled": false, "nearest_atoms_Å": {"O": [2.17, 2.17, 2.21, 2.21, 2.28, 2.37]}, "guest_off_its_site_Å": 0.03, "largest_move_of_a_host_atom_Å": 0.62, "the_cell's_moment_μB": 0, "highest_filled_orbital": {"eV": -0.13, "percent_on_the_guest": 0}, "lowest_empty_orbital": {"eV": 1.31, "percent_on_the_guest": 1}}, "-1": {"is_settled": false, "nearest_atoms_Å": {"O": [2.15, 2.18, 2.2, 2.22, 2.24, 2.3]}, "guest_off_its_site_Å": 0.04, "largest_move_of_a_host_atom_Å": 0.23, "the_cell's_moment_μB": 0, "highest_filled_orbital": {"eV": -0.18, "percent_on_the_guest": 0}, "lowest_empty_orbital": {"eV": 3.89, "percent_on_the_guest": 1}}}}, "HSE06": {"moments_and_shares": "Hirshfeld's and Voronoi's, in our DFT code", "nearest_atoms_of_the_replaced_atom_Å": {"O": [2.03, 2.05, 2.09, 2.11, 2.16, 2.22]}, "by_charge": {"+3": {"is_settled": false, "nearest_atoms_Å": {"O": [2.22, 2.22, 2.23, 2.31, 2.33, 2.35]}, "guest_off_its_site_Å": 0.08, "largest_move_of_a_host_atom_Å": 0.89, "the_cell's_moment_μB": 0, "highest_filled_orbital": {"eV": -0.09, "percent_on_the_guest": 0}, "lowest_empty_orbital": {"eV": 2.42, "percent_on_the_guest": 0}}, "-1": {"is_settled": false, "nearest_atoms_Å": {"O": [2.15, 2.2, 2.21, 2.24, 2.26, 2.33]}, "guest_off_its_site_Å": 0.04, "largest_move_of_a_host_atom_Å": 0.24, "the_cell's_moment_μB": 0, "highest_filled_orbital": {"eV": -0.25, "percent_on_the_guest": 0}, "lowest_empty_orbital": {"eV": 4.55, "percent_on_the_guest": 0}}}}, "DD-RSH-CAM": {"moments_and_shares": "Hirshfeld's and Voronoi's, in our DFT code", "nearest_atoms_of_the_replaced_atom_Å": {"O": [2.01, 2.05, 2.09, 2.1, 2.13, 2.25]}, "by_charge": {"+2": {"is_settled": false, "nearest_atoms_Å": {"O": [2.2, 2.21, 2.22, 2.32, 2.33, 2.34]}, "guest_off_its_site_Å": 0.07, "largest_move_of_a_host_atom_Å": 0.85, "the_cell's_moment_μB": 1, "moment_on_the_guest_μB": 0.0, "highest_filled_orbital": {"eV": -0.1, "percent_on_the_guest": 0}, "lowest_empty_orbital": {"eV": 1.84, "percent_on_the_guest": 0}}, "+1": {"is_settled": false, "nearest_atoms_Å": {"O": [2.17, 2.19, 2.23, 2.25, 2.34, 2.41]}, "guest_off_its_site_Å": 0.04, "largest_move_of_a_host_atom_Å": 0.68, "the_cell's_moment_μB": 0, "highest_filled_orbital": {"eV": -0.29, "percent_on_the_guest": 0}, "lowest_empty_orbital": {"eV": 2.96, "percent_on_the_guest": 1}}, "-1": {"is_settled": false, "nearest_atoms_Å": {"O": [2.14, 2.2, 2.21, 2.25, 2.25, 2.37]}, "guest_off_its_site_Å": 0.05, "largest_move_of_a_host_atom_Å": 0.23, "the_cell's_moment_μB": 0, "highest_filled_orbital": {"eV": -0.35, "percent_on_the_guest": 0}, "lowest_empty_orbital": {"eV": 5.04, "percent_on_the_guest": 0}}}}}, "structure": {"host": {"relaxed_in": "r²SCAN", "relaxed_by": "our DFT code", "cell": {"a": 5.916, "b": 11.826, "c": 8.22}, "sites": [["Pb", "4g", 0.2027, 0.1301, 0], ["Pb", "4h", 0.1936, 0.1242, 0.5], ["Zr", "8i", 0.2397, 0.3762, 0.2504], ["O", "4e", 0, 0, 0.2963], ["O", "4f", 0, 0.5, 0.2687], ["O", "4g", 0.1987, 0.9032, 0], ["O", "4h", 0.2235, 0.8446, 0.5], ["O", "8i", 0.0328, 0.2382, 0.2205]], "starting_structure": "a measured one from the Crystallography Open Database"}, "defect_in_r²SCAN": {"supercell_vectors_Å": [[-5.916, 0.0, 8.22], [5.916, 0.0, 8.22], [0.0, 11.826, 0.0]], "the_16_nearest_atoms_from_the_guest_by_charge_Å": {"+1, not settled": [["O", -1.57, 1.46, 0.34], ["O", 0.36, 0.4, -2.1], ["O", 1.48, 1.55, 0.54], ["O", -1.16, -1.88, -0.12], ["O", 1.9, -1.23, -0.2], ["O", 0.15, -0.93, 2.18], ["Pb", 2.81, 0.01, 1.9], ["Pb", 2.76, -0.04, -2.08], ["Pb", -0.46, -2.98, 1.74], ["Pb", -0.23, -2.95, -2.11], ["Pb", 0.29, 2.91, 2.15], ["Pb", 0.3, 2.98, -2.07], ["Pb", -3.19, 0.08, 1.97], ["Pb", -3.19, -0.05, -2.08], ["Zr", -0.01, 0.0, -4.11], ["Zr", -2.88, 2.95, 0.03]], "-1, not settled": [["O", -1.6, 1.41, 0.28], ["O", -1.15, -1.85, -0.14], ["O", 0.43, 0.39, -2.12], ["O", 0.28, -0.47, 2.15], ["O", 1.53, 1.56, 0.46], ["O", 1.89, -1.3, -0.2], ["Pb", 2.68, -0.03, 1.96], ["Pb", 2.75, -0.07, -2.07], ["Pb", -0.25, -2.94, 1.94], ["Pb", -0.2, -2.96, -2.05], ["Pb", 0.34, 2.97, -2.01], ["Pb", 0.39, 2.89, 2.15], ["Pb", -3.18, 0.05, 1.95], ["Pb", -3.16, -0.07, -2.05], ["Zr", -2.85, 2.95, 0.04], ["Zr", 0.03, -0.03, -4.11]]}}}, "notes": {"on all the methods": ["The perfect crystal gains by a distortion that a defect or a carrier set off in another calculation, so it is probably unstable at 0 K. These numbers count from the undistorted form, and a state whose cell has taken up that distortion comes out too low.", "Charges from +3 to −1 were calculated, in a supercell of 80 atoms whose images lie 10.1 Å apart. There, at one mean-value k-point, away from Γ, VASP relaxed 117 defect structures with PBEsol, and then, with r²SCAN, the best at each charge that the defect held. A relaxation stops, often at its first step in the second functional, once it is predicted to gain under 4 meV more in the first or 8 meV in the second (16 after its first step), and that gain is counted. One that runs out of steps may have up to 50 meV left. The size correction (after Kumagai and Oba) uses a static permittivity of 46 to 157 by axis. Of the structures in PBEsol, 40 began from random distortions, at charges of +3, +2, +1 and −1, and 23 of these came to no usable end. Where PBEsol left other forms near the best there, the lowest few were relaxed in r²SCAN too. Last, at +1, 16 in PBEsol began with two of the host's O atoms joined. That stage, with its finds carried to nearby charges, lowered the first supercell's own state by 0.91 eV at +1 and 1.15 eV at 0.", "The 4f electrons of Er are held in the core, so any band edge, level or trapping that they would bring is left out.", "Only the nearest neighbours are listed, so longer bonds may be left out.", "Every value leaves out spin–orbit coupling, which in r²SCAN narrows the host's gap by 0.29 eV (9%).", "The host was relaxed with its symmetry kept. On a coarser k-mesh that both codes took, VASP's gap with the supercell's PAW files differs from our DFT code's in HSE06 by +0.016 eV (+0.4%), and in DD-RSH-CAM by +0.048 eV (+1.1%). The conduction-band bottom is set by our DFT code's gap, so depths below it from VASP's cells would change by as much against VASP's own.", "DD-RSH-CAM's share of exact exchange comes from the electronic permittivity in r²SCAN, and wasn't made self-consistent. Fitted to the screening in the random-phase approximation on r²SCAN's bands, its inverse range is 1.36 Å⁻¹.", "The search can still miss a lower structure. In 91 settled defects of a random sample, twelve further random starting structures at each charge that they held lowered the least energy at some Fermi level by over 0.1 eV in 11, in r²SCAN's first supercell. The median of those falls was 0.4 eV (17% of the gap), and the largest 1.9 eV. Counting unstable charges too, 27 of 424 states fell by over 0.1 eV. This record's values include no such further random structures.", "To scale any error here, 0.1 eV is 2.6% of this crystal's gap in HSE06. The tests and other runs of ours that the methods' notes cite mostly used earlier builds of the programs."], "on r²SCAN": ["Aligned by the mean electrostatic potential, HSE06's valence-band top lies 0.45 eV below r²SCAN's, and its conduction-band bottom 0.14 eV above r²SCAN's, whose gap is 3.27 eV with the supercell's settings. Unless it is said below, a deep level stays put while those edges move, so its depth changes by that edge's shift.", "With r²SCAN, VASP also relaxed the states that are stable or nearly so in a larger supercell, of 160 atoms whose images lie 14.4 Å apart, and corrected them likewise. That changed their energies by +0.03 eV at +1, −0.01 eV at 0, −0.02 eV at 0 with the hole trapped and −0.02 eV at −1. The results include those changes, while the structures and the relaxation that follows a capture are the first cell's. Any other charge takes the change of the nearest one that was repeated without a trapped carrier. Counting from the valence-band top, the first cell alone gave (+1/−1) at 0.58 eV. Not all of that is settled.", "At a charge of −1, it has 6 O at 2.15 to 2.30 Å, where Zr had 6 O at 2.04 to 2.21 Å. At a charge of +1, it has 6 O at 2.17 to 2.37 Å, where Zr had 6 O at 2.04 to 2.21 Å.", "These energies put the crystal 34 meV per atom above its competing phases of other formulas, so it is taken as level with them, which narrows the chemical potentials' range or fixes them.", "The following capture's numbers are only for information, and aren't settled, since the energy of one of its two charges isn't. At a charge of 0 the defect can capture an electron from the conduction-band bottom, which frees 3.48 eV. The atoms then move, by 3.8 amu^½ Å in mass-weighted distance, and give 0.92 eV to phonons, so the emission peaks at 2.57 eV. Of that relaxation, 0.29 eV is the correction for the cell's size, mostly for the ions' polarisation beyond it. The motion and its forces are only those within the cell. By the forces that set off that motion, the phonons' mean energy is 51 meV, and so the Huang–Rhys factor is 18. That makes the band 0.51 eV wide at half its height in the cold, and 0.58 eV at 300 K. The two states' parabolas cross 1.8 eV up, which is the classical barrier to capture without light. Any error in HSE06's gap passes into these energies. This capture is at the level (0/−1), 0.37 eV above the valence-band top and 3.48 eV below the conduction-band bottom. That isn't among the levels above, since the state at a charge of 0 misses being stable by 0.18 eV where it comes nearest. In that state the hole traps itself. 30% of its orbital is on one Pb, with 48% in all on three O nearby. The Pb's 4 bonds to O, of 2.41 to 2.61 Å, shorten by between 0.12 and 0.25 Å. The Pb moves 0.19 Å relative to those neighbours.", "These further numbers aren't settled. A state at a charge of +3 isn't counted, since this method can't put a further, loosely held hole on the same footing as the trapped first one. If it is counted, then by r²SCAN's own states, at +3, +2, +1, 0 and −1, without the trapped one, (+3/−1) lies 0.66 eV above the valence-band top.", "At a charge of +1, but for the move of the valence-band top to HSE06's, holes are bound hardly more deeply than in the perfect crystal, if at all, and may lie on the host. So that charge isn't counted. The charge 0 misses being stable by 0.18 eV. But its hole is taken to move with the valence-band top from r²SCAN to HSE06, which adds 0.45 eV, while those at +1 aren't, with much the same bonds to the guest. So it may be stable, and its energy and levels aren't settled. Whether a charge more positive than 0 is stable isn't known, since that turns on an energy that this method can't give.", "These numbers aren't settled, and are only for information. The charges that came out stable are +1 and −1. With the Fermi level at the valence-band top, the formation energy came out at 0.84 eV at a charge of +1 and 1.57 eV at 0. A localised carrier's energy is from an orbital of the distorted cell without it, and moves with its band edge from r²SCAN to HSE06. Counted from the valence-band top, the runs put the level (+1/−1) at 0.56 eV.", "O₂ is taken as no richer than at 1000 K and 1 bar, and all else is at 0 K. With the Fermi level less than 1.91 eV below the conduction-band bottom its energy is below zero, so it would form until it had pushed the Fermi level back.", "In such a compound of Pb, HSE06's gap may be too wide as well as too narrow, and the levels' depths err with it. The edges' error also passes into the formation energies of charged states, and of those with a shallow or localised carrier.", "The chemical potentials rest on energies at 0 K in r²SCAN, by our DFT code, of the elements, the host and any competing phases, each relaxed within its symmetry and searched for lower magnetic states in small cells. Those phases were picked from lists of known and predicted crystals by earlier calculations and learned potentials' estimates, so one may have been missed. Unmeasured cells that seem to be only the host with a little of the guest weren't counted.", "The potentials depend on a compound of which our lists have no measured structure. If it isn't really so stable, the defect would usually cost less.", "In our DFT code's runs too the 4f electrons of Er were held in the core, which can put a potential that is counted from the metal some tenths of an eV off.", "Between the charges +1 and −1 this Er's Bader charge changes by only 0.02 e, so the carriers that make that difference probably lie mostly on the host's atoms.", "This Er has no valence electron left to give once the defect's charge is −1, so at +1 the further holes are on the host's atoms."], "on HSE06": ["Our DFT code then relaxed the perfect cell and six of the defect's structures in HSE06, on the same lattice. The perfect cell's atoms moved by up to 0.05 Å, which gained 0.08 eV, and the defect's structures were given the same moves beforehand. The valence-band top and the gap of 3.92 eV are HSE06's by our DFT code for the crystal's own cell, whose atoms were relaxed likewise, but on a k-mesh and with its symmetry kept. That widened the gap by 0.07 eV.", "The study in r²SCAN has these doubts. At a charge of +1, but for the move of the valence-band top to HSE06's, holes are bound hardly more deeply than in the perfect crystal, if at all, and may lie on the host. So that charge isn't counted. The charge 0 misses being stable by 0.18 eV. But its hole is taken to move with the valence-band top from r²SCAN to HSE06, which adds 0.45 eV, while those at +1 aren't, with much the same bonds to the guest. So it may be stable, and its energy and levels aren't settled. Whether a charge more positive than 0 is stable isn't known, since that turns on an energy that this method can't give. The hybrid started only from its structures, so a level beside a charge of +1 isn't settled here either.", "At each structure's end our DFT code searched for a lower electronic state, with the net spin free. The atoms were held in that search, so it can miss a state that is lower only once they have moved. For the states that count it found none more than 0.03 eV lower.", "With r²SCAN, VASP also relaxed the states that are stable or nearly so in a larger supercell, of 160 atoms whose images lie 14.4 Å apart, and corrected them likewise. That changed their energies by +0.03 eV at +1, −0.02 eV at 0 and −0.02 eV at −1. HSE06 wasn't run in that cell, and its energies at those charges are given the same changes. Any other charge takes the change of the nearest one that was repeated without a trapped carrier. Where its own hole is spread and not trapped, that state takes the change of the one without it.", "As the Fermi level rises through the gap, the defect's charge seems to go from +3 to −1. (+3/−1) isn't settled, and came out 0.64 eV above the valence-band top and 3.28 eV below the conduction-band bottom. It takes more than one electron at once (negative U), and there the charge +2 lies 0.54 eV higher, +1 lies 0.29 eV higher and 0 lies 0.46 eV higher.", "Counting from the valence-band top, the study from r²SCAN's energies, in HSE06's gap of 3.85 eV on r²SCAN's structure, has (+1/−1) at 0.55 eV. Not all of that study's levels are settled.", "At a charge of −1, it has 6 O at 2.15 to 2.33 Å, where Zr had 6 O at 2.03 to 2.23 Å. At a charge of +3, it has 6 O at 2.22 to 2.35 Å, where Zr had 6 O at 2.03 to 2.23 Å, and 3 O atoms have moved 0.8 to 0.9 Å off their sites.", "At a charge of +1 it can rearrange, but the best such structure that was found misses being stable by 0.29 eV where it comes nearest: it has 6 O at 2.18 to 2.39 Å, where Zr had 6 O at 2.03 to 2.23 Å.", "The defect's own relaxation in HSE06 gained 0.12 eV at +3, 0.11 eV at +2, 0.07 eV at +1, 0.12 eV at 0 and 0.06 eV at −1.", "The following capture's numbers are only for information, and aren't settled, since one of its two states isn't counted as stable. At a charge of 0 the defect can capture an electron from the conduction-band bottom, which frees 3.74 eV. The atoms then move, by 4.1 amu^½ Å in mass-weighted distance, and give 1.05 eV to phonons, so the emission peaks at 2.69 eV. Of that relaxation, 0.23 eV is the correction for the cell's size, mostly for the ions' polarisation beyond it. The motion and its forces are only those within the cell. By the forces that set off that motion, the phonons' mean energy is 50 meV, and so the Huang–Rhys factor is 21. That makes the band 0.54 eV wide at half its height in the cold, and 0.62 eV at 300 K. The two states' parabolas cross 1.7 eV up, which is the classical barrier to capture without light. Any error in HSE06's gap passes into these energies. This capture is at the level (0/−1), 0.19 eV above the valence-band top and 3.74 eV below the conduction-band bottom. That isn't among the levels above, since the state at a charge of 0 misses being stable by 0.46 eV where it comes nearest. In that state, with one unpaired electron and 77% of the atoms' spin on one Pb and three O, it has 6 O at 2.17 to 2.33 Å, where Zr had 6 O at 2.03 to 2.23 Å.", "In such a compound of Pb, HSE06's gap may be too wide as well as too narrow, and the levels' depths err with it.", "This Er has no valence electron left to give once the defect's charge is −1, so at +3 the further holes are on the host's atoms."], "on DD-RSH-CAM": ["Our DFT code then relaxed the perfect cell and six of the defect's structures in DD-RSH-CAM, on the same lattice. The perfect cell's atoms moved by up to 0.17 Å, which gained 0.35 eV, and the defect's structures were given the same moves beforehand. The valence-band top and the gap of 4.42 eV are DD-RSH-CAM's by our DFT code for the crystal's own cell, whose atoms were relaxed likewise, but on a k-mesh and with its symmetry kept. That widened the gap by 0.08 eV. DD-RSH-CAM's share of exact exchange falls from 100% at short range to 18% at long range, which is the inverse of the crystal's electronic permittivity, and is half way between at 0.4 Å. Where a band edge is made of d levels whose shell isn't full, DD-RSH-CAM's gap can be far too wide: by 1 to 3 eV in the monoxides from MnO to NiO (Liu et al., 2020, J. Phys.: Condens. Matter 32, 015502). In our tests it is 0.7 eV too wide in TiO₂, whose shell is empty, and in LiCoO₂, whose cobalt has no moment, it is 6.5 eV where HSE06 gives 4.2.", "The study in r²SCAN has these doubts. At a charge of +1, but for the move of the valence-band top to HSE06's, holes are bound hardly more deeply than in the perfect crystal, if at all, and may lie on the host. So that charge isn't counted. The charge 0 misses being stable by 0.18 eV. But its hole is taken to move with the valence-band top from r²SCAN to HSE06, which adds 0.45 eV, while those at +1 aren't, with much the same bonds to the guest. So it may be stable, and its energy and levels aren't settled. Whether a charge more positive than 0 is stable isn't known, since that turns on an energy that this method can't give. The hybrid started only from its structures, so a level beside a charge of +1 isn't settled here either.", "At each structure's end our DFT code searched for a lower electronic state, with the net spin free. The atoms were held in that search, so it can miss a state that is lower only once they have moved. For the states that count it found none more than 0.03 eV lower.", "With r²SCAN, VASP also relaxed the states that are stable or nearly so in a larger supercell, of 160 atoms whose images lie 14.4 Å apart, and corrected them likewise. That changed their energies by +0.03 eV at +1, −0.02 eV at 0 and −0.02 eV at −1. DD-RSH-CAM wasn't run in that cell, and its energies at those charges are given the same changes. Any other charge takes the change of the nearest one that was repeated without a trapped carrier. Where its own hole is spread and not trapped, that state takes the change of the one without it.", "As the Fermi level rises through the gap, the defect's charge seems to go from +2 to +1, then −1. (+2/+1) isn't settled, and came out 0.76 eV above the valence-band top and 3.66 eV below the conduction-band bottom. (+1/−1) isn't settled, and came out 0.78 eV above the valence-band top and 3.65 eV below the conduction-band bottom. It takes more than one electron at once (negative U), and there the charge 0 lies 0.29 eV higher.", "Counting from the valence-band top, the study from r²SCAN's energies, in HSE06's gap of 3.9 eV, has (+1/−1) at 0.55 eV. That puts (+1/−1) 3.30 eV below HSE06's conduction-band bottom. Not all of that study's levels are settled.", "At a charge of −1, it has 6 O at 2.14 to 2.37 Å, where Zr had 6 O at 2.01 to 2.26 Å. At a charge of +1, it has 6 O at 2.17 to 2.41 Å, where Zr had 6 O at 2.01 to 2.26 Å. At a charge of +2, with one unpaired electron and 78% of the atoms' spin on three O and one Pb, it has 6 O at 2.20 to 2.34 Å, where Zr had 6 O at 2.01 to 2.26 Å, and 2 O atoms have moved 0.7 to 0.9 Å off their sites.", "The defect's own relaxation in DD-RSH-CAM gained 0.38 eV at +2, 0.29 eV at +1, 0.24 eV at 0 and 0.13 eV at −1.", "The following capture's numbers are only for information, and aren't settled, since one of its two states isn't counted as stable. At a charge of 0 the defect can capture an electron from the conduction-band bottom, which frees 3.93 eV. The atoms then move, by 5.7 amu^½ Å in mass-weighted distance, and give 1.13 eV to phonons, so the emission peaks at 2.80 eV. Of that relaxation, 0.25 eV is the correction for the cell's size, mostly for the ions' polarisation beyond it. The motion and its forces are only those within the cell. By the forces that set off that motion, the phonons' mean energy is 50 meV, and so the Huang–Rhys factor is 23. That makes the band 0.56 eV wide at half its height in the cold, and 0.65 eV at 300 K. The two states' parabolas cross 1.7 eV up, which is the classical barrier to capture without light. Any error in DD-RSH-CAM's gap passes into these energies. This capture is at the level (0/−1), 0.49 eV above the valence-band top and 3.93 eV below the conduction-band bottom. That isn't among the levels above, since the state at a charge of 0 misses being stable by 0.29 eV where it comes nearest. In that state, with one unpaired electron and 88% of the atoms' spin on one Pb and three O, it has 6 O at 2.16 to 2.33 Å, where Zr had 6 O at 2.01 to 2.26 Å.", "These further numbers aren't settled. A state at a charge of +3 isn't counted, since in the hybrid even the atoms far from the defect moved a long way. If it is counted, then by DD-RSH-CAM's own states, at +3, +2, +1, 0 and −1, (+3/−1) lies 0.95 eV above the valence-band top.", "This Er has no valence electron left to give once the defect's charge is −1, so at +1 the further holes are on the host's atoms."]}, "run_times": ["HSE06 single point, with a search for lower states, in our DFT code (80 atoms): 17 s on one H100.", "HSE06 relaxation, with a search for lower states, in our DFT code (80 atoms): 17 s on one H200.", "HSE06 band edges of the host in our DFT code (40 atoms): 43 s on 16 vCPUs (AMD EPYC).", "HSE06 relaxation of the host's own cell in our DFT code (40 atoms): 519 s on 8 vCPUs (Intel Xeon).", "HSE06 band edges of the host in our DFT code (40 atoms): 272 s on 8 vCPUs (Intel Xeon).", "HSE06 relaxation, with a search for lower states, in our DFT code, 6 runs (80 atoms): 632 to 6,632 s each on 8 vCPUs (AMD EPYC, Intel Xeon).", "DD-RSH-CAM single point, with a search for lower states, in our DFT code, 2 runs (80 atoms): 349 to 790 s each on 8 vCPUs (AMD EPYC).", "DD-RSH-CAM relaxation, with a search for lower states, in our DFT code, 8 runs (80 atoms): 965 to 10,928 s each on 8 vCPUs (AMD EPYC, Intel Xeon).", "DD-RSH-CAM band edges of the host in our DFT code (40 atoms): 105 s on 16 vCPUs (AMD EPYC).", "DD-RSH-CAM relaxation of the host's own cell in our DFT code (40 atoms): 431 s on 8 vCPUs (AMD EPYC).", "DD-RSH-CAM band edges of the host in our DFT code (40 atoms): 444 s on 8 vCPUs (Intel Xeon).", "HSE06 single point, with a search for lower states, in our DFT code (80 atoms): 521 s on 8 vCPUs (Intel Xeon).", "HSE06 single point of a reference in our DFT code, 2 runs (2 atoms): 30 to 41 s each on 8 vCPUs (AMD EPYC).", "r²SCAN single point, with a search for lower states, in our DFT code, 3 runs (80 atoms): 66 to 170 s each on 8 vCPUs (AMD EPYC, Intel Xeon).", "r²SCAN single point of a reference in our DFT code, 2 runs (2 atoms): 5 to 8 s each on 8 vCPUs (AMD EPYC)."]}